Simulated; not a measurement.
{"formula": "Ba2MgBi2", "space_group": "Cmc2_1", "property": "point defect", "of": {"defect": "interstitial Ba"}, "method": {"name": "HSE06 supercell at one k-point, with the atoms held where r²SCAN+rVV10 left them after a search in PBEsol, and corrected for its size", "program": "VASP 6.6.1, with our DFT code for the band gap and the permittivities, and pydefect 0.10.1 for the correction"}, "notes": ["Charges from +2 to 0 were calculated, in a supercell of 50 atoms whose images lie 12.9 Å apart. There, at one mean-value k-point, away from Γ, VASP relaxed six defect structures with PBEsol, and then, with r²SCAN+rVV10, the best at each charge that the defect held. A relaxation stops, often at its first step in the second functional, once it is predicted to gain under 4 meV more in the first or 8 meV in the second, and that gain is counted. One that runs out of steps may have up to 50 meV left. The size correction (after Kumagai and Oba) uses a static permittivity of 16.1 to 16.4 by axis.", "Only its likeliest places were calculated, so a lower one may have been missed. Only the nearest neighbours are listed, so longer bonds may be left out.", "A shallow level's depth isn't the hybrid's own, since the model takes its mass and permittivity from the study in r²SCAN.", "The remaining notes are on the crystal's structure and ground state.", "The ground state's two gaps alone don't show whether spin–orbit coupling has inverted the bands.", "Without spin–orbit coupling, the gap in r²SCAN+rVV10 of a compound of Pb, Bi or Po can be far wider than the real one, as it is in PbTe and Bi₂Te₃.", "With spin–orbit coupling a gap in r²SCAN+rVV10 is usually too narrow, unless the bands are inverted, so it needn't be nearer the real one than the gap without."], "caution": "Some of these results are doubtful; see the notes after them.", "values": {"host_band_gap_eV": 0.95, "stable_charges": [2, 1, 0], "further_charges_may_be_stable": true, "transition_levels": [{"charges": "+2/+1", "above_valence_band_eV": 0.92, "below_conduction_band_eV": 0.03, "kind": "shallow donor"}, {"charges": "+1/0", "above_valence_band_eV": 0.95, "below_conduction_band_eV": 0.0, "kind": "shallow donor"}]}, "structure": {"cell": {"a": 4.996, "b": 18.659, "c": 8.538}, "sites": [["Ba", "4a", 0, 0.0325, 0], ["Ba", "4a", 0, 0.205, 0.3254], ["Mg", "4a", 0, 0.4076, 0.148], ["Bi", "4a", 0, 0.1686, 0.7278], ["Bi", "4a", 0, 0.4372, 0.7929]], "relaxed_in": "r²SCAN+rVV10", "starting_structure": "a calculated one from the Open Quantum Materials Database"}, "ground_state": {"method": "r²SCAN+rVV10", "program": "our DFT code", "energy_above_hull_meV_per_atom": 0, "magnetic_order": "none"}, "notes_on_the_results": {"notes": ["VASP then ran HSE06 on two of the defect's structures and on the perfect cell, with the atoms held. Those are the states that were stable in r²SCAN or might become so, and the hybrid hasn't tested any other charge. The valence-band top is the perfect cell's highest level, moved by r²SCAN's step from its k-point to the true top, and the gap of 1.0 eV is HSE06's by our DFT code. These values leave out spin–orbit coupling, which narrows the ground state's gap by 0.42 eV.", "As the Fermi level rises through the gap, the defect's charge goes from +2 to +1, then 0. (+2/+1) is shallow: no deeper state of its electron was found, and a hydrogen-like model with a calculated band mass of 0.16 free-electron masses binds it by roughly 0.034 eV. (+1/0) is shallow: no deeper state of its electron was found, and a hydrogen-like model with a calculated band mass of 0.16 free-electron masses binds it by under 0.01 eV. No negative state was found to be stable in the gap.", "Counting from the valence-band top, the study from r²SCAN+rVV10's energies, in the same gap, has (+2/+1) shallow, about 0.034 eV from the conduction-band bottom by a hydrogen-like model; (+1/0) shallow, under 0.01 eV from the conduction-band bottom by a hydrogen-like model.", "At a charge of +2, it has 4 Bi at 3.36 to 3.46 Å, 4 Ba at 3.57 to 4.10 Å and 1 Mg at 3.63 Å, and one Ba atom has moved 1.3 Å away from it.", "In HSE06 some of the charge is in a band at a charge of +1, so that state is left out.", "No run was made at a negative charge, since the search stops where PBEsol shows no level of the defect's own for more electrons, so such a state isn't ruled out.", "These further numbers aren't settled. A state at a charge of +1 isn't counted, since some of the charge is in a band. If it is counted, then by HSE06's own states, at +2 and +1, (+2/+1) lies 0.07 eV inside the conduction band. The energy of so spread an electron depends on the cell. At its one k-point, the perfect crystal's lowest empty level lies 0.46 eV above the conduction-band bottom, and the electron gains up to 0.07 eV by exchange with itself.", "Another form of this crystal is 3 meV per atom lower, so this one may be unstable to a distortion that this supercell can't hold."], "on_the_method": {"known_error": "This sort of defect wasn't checked systematically, but donors' levels deeper than 0.1 eV were 0.3 eV from measured ones on average, and anion vacancies' 0.5 eV."}}, "run_times": {"this_property": ["Our DFT code, r²SCAN single point, 2 runs (10 atoms): 17 s (24 k-points) and 34 s (144 k-points) on 4 vCPUs (AMD EPYC).", "Our DFT code, r²SCAN single point with band energies (10 atoms, 60 k-points, bands at 102 k-points): 25 s on 16 vCPUs (AMD EPYC).", "Our DFT code, r²SCAN single point with band energies (10 atoms, 60 k-points, bands at 11 k-points): 23 s on 4 vCPUs (AMD EPYC).", "Our DFT code, HSE06 single point with band energies (10 atoms, 48 k-points, bands at 2 k-points): 2.0 min on 32 vCPUs (AMD EPYC).", "Our DFT code, r²SCAN single point with band energies (10 atoms, 48 k-points, bands at 4 k-points): 14 s on 4 vCPUs (Intel Xeon).", "Our DFT code, r²SCAN DFPT Γ-point phonons, permittivity and Born charges with their ground state (10 atoms, 60 k-points, 540-point k-mesh for the density and further k-points of its own for the field's response): 3.2 min on 16 vCPUs (AMD EPYC).", "pydefect, finite-size charge corrections, 7 runs: 2 to 3 s each on 4 vCPUs (AMD EPYC), summing to 16 s.", "Its runs, timed or not, include those on the perfect crystal, and the semilocal search for the defect's structures."]}}